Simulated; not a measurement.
{"formula": "Ca3Rh7Zn2", "space_group": "R-3m", "property": "relaxed structure and formation energy", "method": {"name": "r²SCAN", "program": "dft", "known_error": "On alloys and other crystals with few anions or none in our tests, it missed measured formation enthalpies by 0.05 eV per atom and volumes by 1.5% on average. Its competing phases and elements may have used any of our builds. Put on one zero, their energies agreed within 0.13 meV per atom in nine of ten, but about one magnetic run in fifty ended in another state."}, "notes": ["A learned potential took the relaxation's first steps, and DFT finished it. No distortion of lower symmetry was looked for, except any that an order of spins or orbitals brings, so the crystal may be unstable against one.", "The hull is built from a list of measured and predicted phases of these elements, in the same method. Most of those were relaxed by a learned potential and then loosely by DFT, which in a few left the potential's cell as it was.", "In our tests the cohesive energies of 22 transition metals missed by 0.4 eV per atom on average, and a compound carries its elements' errors in proportion.", "The states at the Fermi level are averaged over about 0.1 eV.", "A label such as Ca1 counts that element's sites, in the structure's order.", "The formation energy is relative to fcc Ca, fcc Rh and hcp Zn.", "Our list of phases has no other structure of this formula, so none was compared."], "structure": {"cell": {"a": 5.346, "c": 24.859}, "sites": [["Ca", "3a", 0, 0, 0], ["Ca", "6c", 0, 0, 0.1401], ["Rh", "3b", 0, 0, 0.5], ["Rh", "18h", 0.1642, 0.8358, 0.2508], ["Zn", "6c", 0, 0, 0.3348]], "relaxed_in": "r²SCAN", "before_relaxation": {"source": "a calculated one from the Alexandria database", "space_group": "R-3m", "cell": {"a": 5.393, "c": 25.167}, "sites": [["Ca", "3a", 0, 0, 0], ["Ca", "6c", 0, 0, 0.1403], ["Rh", "3b", 0, 0, 0.5], ["Rh", "18h", 0.1642, 0.8358, 0.2506], ["Zn", "6c", 0, 0, 0.3348]]}}, "values": {"formation_energy_eV_per_atom": -0.449, "energy_above_hull_meV_per_atom": 11, "cohesive_energy_eV_per_atom": 4.39, "band_gap_eV": 0.0, "states_at_fermi_level_per_eV_per_atom": 0.7, "unenhanced_sommerfeld_coefficient_mJ_per_K2_per_mol_of_atoms": 1.65, "density_g_per_cm3": 7.86, "volume_Å3_per_atom": 17.09, "magnetic_order": "none", "dimensions_of_bonding": 3, "is_polar": false, "nearest_neighbours_Å": {"Rh–Zn": 2.55, "Rh–Rh": 2.61, "Ca–Rh": 3.03, "Ca–Zn": 3.09}, "neighbours": {"Ca1": "6 Zn at 3.09 Å, 12 Rh at 3.37 Å and 2 Ca at 3.48 Å", "Ca2": "12 Rh (6 at 3.03, 3 at 3.14 and 3 at 3.16 Å) and 4 Ca (3 at 3.36 and 1 at 3.48 Å)", "Rh1": "6 Rh at 2.61 Å and 6 Ca at 3.16 Å [icosahedron]", "Rh2": "2 Zn at 2.55 and 2.58 Å, 5 Rh (1 at 2.61, 2 at 2.63 and 2 at 2.71 Å) and 5 Ca (2 at 3.03, 1 at 3.14 and 2 at 3.37 Å) [icosahedron]", "Zn": "6 Rh (3 at 2.55 and 3 at 2.58 Å), 3 Ca at 3.09 Å and 3 Zn at 3.09 Å"}, "lowest_mixture_of_other_formulas": [{"formula": "CaRh2", "space_group": "P6_3/mmc", "share_of_atoms": 0.667, "formation_energy_eV_per_atom": -0.448, "structure_is_by_analogy": true}, {"formula": "RhZn", "space_group": "Pm-3m", "share_of_atoms": 0.167, "formation_energy_eV_per_atom": -0.436, "structure_is_from": "the Materials Project"}, {"formula": "CaRh2Zn3", "space_group": "P6/mmm", "share_of_atoms": 0.167, "formation_energy_eV_per_atom": -0.538, "structure_is_by_analogy": true}], "energy_above_that_mixture_meV_per_atom": 11}, "notes_on_the_results": {"notes": ["The relaxed crystal is itself among the listed phases, one from Alexandria.", "No lower state came from starting with parallel or opposed spins."]}, "run_times": {"relaxation_and_ground_state": ["The learned potential PET-MAD, first guess at the structure, which DFT may not use (12 atoms): 16 s on 4 vCPUs (AMD EPYC).", "r²SCAN single point, 8 runs (12 atoms): from 9 s (196 k-points, light settings) to 28 s (196 k-points, spin-polarised, light settings) on 4 vCPUs (AMD EPYC), summing to 2.2 min.", "r²SCAN single point, 3 runs (spin-polarised, light settings): from 12 s (24 atoms, 98 k-points) to 22 s (12 atoms, 196 k-points) on 16 vCPUs (AMD EPYC), summing to 46 s.", "r²SCAN relaxation (12 atoms, 196 k-points, 5 steps): 8 s on 16 vCPUs (AMD EPYC).", "r²SCAN single point with band energies (12 atoms, 256 k-points, bands at 150 k-points): 14 s on 16 vCPUs (AMD EPYC).", "Together these used 28 vCPU-minutes."]}}